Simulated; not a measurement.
{"material": "monolayer Sb₂Te₃ on In(001)", "family": "contacts to monolayer semiconductors", "design": {"channel": "Sb2Te3", "contact": "In", "face": "(001)"}, "system": "monolayer Sb₂Te₃ on In(001)", "channel": "Sb₂Te₃", "contact": "In", "contact_structure": "body-centred tetragonal", "contact_face": "(001)", "method": "One unstrained sheet on a slab of the contact, relaxed in r²SCAN+rVV10 by our DFT code, with 0.1 eV of Gaussian smearing, from a structure that the learned potential PET-MAD had chosen and relaxed. The free sheet's HSE06 band edges, with spin–orbit shifts from r²SCAN in VASP, are placed by the electrostatic potential at the sheet's innermost atoms. The values are the cells' weighted mean.", "check_against_measurements": {"summary": "Against published spectra of 18 monolayers on clean conductors (such as those of Bruix et al.), hole barriers were 0.20 eV off (root mean square, and 0.64 at worst), and the change from one channel to another 0.13 eV off, while three monolayer transistors' electron barriers (Xing et al. and Liu et al.) were 0.16 to 0.63 eV under the calculated ones. The change from one contact to another is much less sure: in those spectra it was 0.23 eV off, no better than predicting no change (0.20), and in devices, mostly of thicker flakes that were calculated as one sheet, it was 0.34 eV off against 0.42, a gain that rests on one laboratory's series, with only 5 of 14 large calculated changes measured at half their size or more. One more measured contact gave no result, as its relaxation didn't settle. A later comparison, with one spectrum each of MoSSe, WSSe, PtTe₂, phosphorene, arsenene and PbI₂ (such as that of Sakano et al.), was worse: their hole barriers were 0.38 eV off (0.73 for phosphorene), and a change of channel 0.41 eV, against 0.73 for predicting none. Beyond those, only the dichalcogenides of Mo and W, PtSe₂, InSe and GaSe were compared. The other properties, the metallic compounds and most of the other contacts weren't.", "properties": {"electron barrier": {"bar": "missed, with an error of 0.23 eV in a change of contact in spectra, against 0.20 for predicting no change, though it met the bar in devices and, over all the spectra, for a change of channel", "least_change_taken_as_resolved": "0.45 eV"}, "hole barrier": {"bar": "missed, with an error of 0.23 eV in a change of contact in spectra, against 0.20 for predicting no change, though it met the bar in devices and, over all the spectra, for a change of channel", "least_change_taken_as_resolved": "0.45 eV"}}, "failed": {"a barrier's change between two contacts, against spectra": "an error in a change of 0.23 eV, against a bar of 0.40 and 0.20 for predicting no change, though it beat that against devices"}}, "limits": "This is an ideal, clean and static contact to an undoped sheet, unlike a metal that is evaporated straight onto one. The free sheet's edges are moved rigidly, which leaves out the contact's screening of the gap and the mixing of their states. Barriers read from transistors can be far lower. Only pure Fe, Co and Ni have spin, and no charge density wave is looked for, though a contact's free top layer can relax into one. The sheet can shift one thin slab's work function by up to about 0.3 eV.", "caution": "Some of these results are doubtful; see the notes after them.", "definitions": "The electron barrier is the sheet's conduction edge less the Fermi level, and the hole barrier the Fermi level less its valence edge. The spacing is between the two facing planes of atoms. The work of separation parts the two without letting either relax.", "free_sheet": {"structure": "quintuple layer", "lattice_A": [4.263, 4.263], "ionisation_energy_eV": 5.16, "electron_affinity_eV": 4.426}, "values": {"electron_barrier_eV": -0.228, "hole_barrier_eV": 0.962, "work_function_of_slab_underside_eV": 4.093, "vacuum_level_change_on_adding_sheet_eV": 0.162, "rigid_work_of_separation_J_per_m2": 0.432, "spacing_between_outer_planes_A": 3.055}, "cells": [{"contact_thickness": "4 planes", "contact_strains": [0.0287, -0.0101], "area_A2": 157.41, "weight": 0.5, "values": {"electron_barrier_eV": -0.222, "hole_barrier_eV": 0.956, "work_function_of_slab_underside_eV": 4.116, "vacuum_level_change_on_adding_sheet_eV": 0.142, "rigid_work_of_separation_J_per_m2": 0.422, "spacing_between_outer_planes_A": 3.063}, "largest_force_eV_per_A": 0.038, "structure_from_learned_potential": {"cell_A": [[0.0, 7.384, 0.0], [-21.317, 0.0, 0.0], [0.0, 0.0, 31.771]], "symbols": ["Sb", "Sb", "Te", "Te", "Te", "Sb", "Sb", "Te", "Te", "Te", "Sb", "Sb", "Te", "Te", "Te", "Sb", "Sb", "Te", "Te", "Te", "Sb", "Sb", "Te", "Te", "Te", "Sb", "Sb", "Te", "Te", "Te", "Sb", "Sb", "Te", "Te", "Te", "Sb", "Sb", "Te", "Te", "Te", "Sb", "Sb", "Te", "Te", "Te", "Sb", "Sb", "Te", "Te", "Te", "In", "In", "In", "In", "In", "In", "In", "In", "In", "In", "In", "In", "In", "In", "In", "In", "In", "In", "In", "In", "In", "In", "In", "In", "In", "In", "In", "In", "In", "In", "In", "In", "In", "In", "In", "In", "In", "In", "In", "In", "In", "In", "In", "In", "In", "In", "In", "In", "In", "In", "In", "In", "In", "In", "In", "In", "In", "In", "In", "In"], "positions_A": [[-28.566, 6.377, 19.097], [-28.579, 8.831, 23.06], [-26.439, 7.613, 21.031], [-28.58, 6.368, 24.758], [-28.584, 8.837, 17.318], [-30.691, 10.039, 19.128], [-30.718, 12.507, 23.061], [-28.561, 11.302, 21.049], [-30.716, 10.052, 24.759], [-30.704, 12.495, 17.353], [-24.277, 6.396, 19.104], [-24.316, 8.844, 23.069], [-22.175, 7.624, 21.043], [-24.314, 6.392, 24.763], [-24.284, 8.852, 17.327], [-26.423, 10.077, 19.078], [-26.452, 12.532, 23.066], [-24.309, 11.308, 21.022], [-26.452, 10.073, 24.763], [-26.42, 12.558, 17.345], [-20.064, 6.388, 19.056], [-20.054, 8.852, 23.069], [-17.932, 7.609, 21.034], [-20.06, 6.387, 24.771], [-20.053, 8.848, 17.308], [-22.17, 10.103, 19.099], [-22.18, 12.546, 23.07], [-20.048, 11.31, 21.038], [-22.187, 10.08, 24.763], [-22.177, 12.537, 17.29], [-15.809, 6.375, 19.098], [-15.799, 8.836, 23.059], [-13.669, 7.598, 21.041], [-15.795, 6.379, 24.765], [-15.8, 8.823, 17.305], [-17.932, 10.054, 19.092], [-17.927, 12.535, 23.075], [-15.81, 11.302, 21.047], [-17.924, 10.076, 24.768], [-17.933, 12.519, 17.329], [-11.536, 6.329, 19.107], [-11.537, 8.815, 23.067], [-9.396, 7.587, 21.044], [-11.531, 6.356, 24.765], [-11.527, 8.822, 17.413], [-13.696, 10.055, 19.094], [-13.666, 12.516, 23.064], [-11.538, 11.271, 21.052], [-13.664, 10.058, 24.762], [-13.678, 12.53, 17.327], [-2.873, 5.885, 14.412], [-1.432, 2.915, 14.384], [-0.02, -0.017, 14.402], [-5.728, 4.32, 14.327], [-4.345, 1.436, 14.376], [-9.999, 6.021, 14.354], [-8.561, 2.981, 14.488], [-7.087, -0.126, 14.38], [-12.703, 4.368, 14.351], [-11.343, 1.503, 14.293], [-17.0, 6.024, 14.337], [-15.644, 3.114, 14.397], [-14.157, 0.028, 14.519], [-19.897, 4.406, 14.466], [-18.409, 1.492, 14.398], [-0.711, 5.169, 11.878], [-20.606, 2.215, 11.878], [-19.185, 6.646, 11.878], [-3.553, 3.692, 11.878], [-2.132, 0.738, 11.878], [-7.816, 5.169, 11.878], [-6.395, 2.215, 11.878], [-4.974, 6.646, 11.878], [-10.658, 3.692, 11.878], [-9.237, 0.738, 11.878], [-14.922, 5.169, 11.878], [-13.5, 2.215, 11.878], [-12.079, 6.646, 11.878], [-17.764, 3.692, 11.878], [-16.343, 0.738, 11.878], [-19.896, 4.431, 9.456], [-18.474, 1.477, 9.456], [-17.053, 5.907, 9.456], [-1.421, 2.954, 9.456], [0.0, 0.0, 9.456], [-5.684, 4.431, 9.456], [-4.263, 1.477, 9.456], [-2.842, 5.907, 9.456], [-8.527, 2.954, 9.456], [-7.106, 0.0, 9.456], [-12.79, 4.431, 9.456], [-11.369, 1.477, 9.456], [-9.948, 5.907, 9.456], [-15.632, 2.954, 9.456], [-14.211, 0.0, 9.456], [-17.764, 3.692, 7.0], [-16.343, 0.738, 7.0], [-14.922, 5.169, 7.0], [-20.606, 2.215, 7.0], [-19.185, 6.646, 7.0], [-3.553, 3.692, 7.0], [-2.132, 0.738, 7.0], [-0.711, 5.169, 7.0], [-6.395, 2.215, 7.0], [-4.974, 6.646, 7.0], [-10.658, 3.692, 7.0], [-9.237, 0.738, 7.0], [-7.816, 5.169, 7.0], [-13.5, 2.215, 7.0], [-12.079, 6.646, 7.0]]}, "structure_after_dft": {"cell_A": [[0.0, 7.384, 0.0], [-21.317, 0.0, 0.0], [0.0, 0.0, 31.771]], "symbols": ["Sb", "Sb", "Te", "Te", "Te", "Sb", "Sb", "Te", "Te", "Te", "Sb", "Sb", "Te", "Te", "Te", "Sb", "Sb", "Te", "Te", "Te", "Sb", "Sb", "Te", "Te", "Te", "Sb", "Sb", "Te", "Te", "Te", "Sb", "Sb", "Te", "Te", "Te", "Sb", "Sb", "Te", "Te", "Te", "Sb", "Sb", "Te", "Te", "Te", "Sb", "Sb", "Te", "Te", "Te", "In", "In", "In", "In", "In", "In", "In", "In", "In", "In", "In", "In", "In", "In", "In", "In", "In", "In", "In", "In", "In", "In", "In", "In", "In", "In", "In", "In", "In", "In", "In", "In", "In", "In", "In", "In", "In", "In", "In", "In", "In", "In", "In", "In", "In", "In", "In", "In", "In", "In", "In", "In", "In", "In", "In", "In", "In", "In", "In", "In"], "positions_A": [[-28.579, 6.382, 19.14], [-28.574, 8.834, 23.109], [-26.447, 7.611, 21.109], [-28.574, 6.366, 24.81], [-28.596, 8.834, 17.372], [-30.7, 10.046, 19.185], [-30.713, 12.51, 23.126], [-28.573, 11.297, 21.127], [-30.709, 10.056, 24.818], [-30.716, 12.5, 17.418], [-24.29, 6.389, 19.14], [-24.31, 8.843, 23.107], [-22.177, 7.619, 21.109], [-24.315, 6.391, 24.799], [-24.301, 8.849, 17.384], [-26.44, 10.068, 19.109], [-26.443, 12.534, 23.118], [-24.314, 11.306, 21.094], [-26.444, 10.072, 24.806], [-26.44, 12.547, 17.403], [-20.062, 6.382, 19.089], [-20.052, 8.852, 23.109], [-17.931, 7.609, 21.111], [-20.061, 6.383, 24.807], [-20.054, 8.845, 17.354], [-22.175, 10.099, 19.128], [-22.176, 12.542, 23.088], [-20.052, 11.308, 21.111], [-22.188, 10.078, 24.796], [-22.183, 12.538, 17.351], [-15.812, 6.373, 19.15], [-15.8, 8.833, 23.107], [-13.671, 7.593, 21.138], [-15.798, 6.37, 24.814], [-15.792, 8.819, 17.365], [-17.928, 10.051, 19.114], [-17.928, 12.536, 23.124], [-15.802, 11.294, 21.128], [-17.931, 10.078, 24.814], [-17.926, 12.522, 17.376], [-11.535, 6.334, 19.158], [-11.537, 8.814, 23.142], [-9.397, 7.589, 21.128], [-11.529, 6.361, 24.825], [-11.533, 8.82, 17.464], [-13.69, 10.054, 19.14], [-13.669, 12.513, 23.118], [-11.538, 11.276, 21.133], [-13.665, 10.048, 24.82], [-13.673, 12.522, 17.399], [-2.862, 5.882, 14.323], [-1.42, 2.932, 14.31], [-0.007, -0.022, 14.333], [-5.706, 4.326, 14.291], [-4.307, 1.422, 14.314], [-9.984, 5.974, 14.307], [-8.556, 2.973, 14.362], [-7.105, -0.094, 14.323], [-12.749, 4.402, 14.314], [-11.362, 1.493, 14.272], [-17.022, 6.01, 14.296], [-15.634, 3.073, 14.345], [-14.177, 0.022, 14.393], [-19.893, 4.425, 14.362], [-18.44, 1.513, 14.329], [-0.711, 5.169, 11.849], [-20.606, 2.215, 11.849], [-19.185, 6.646, 11.849], [-3.553, 3.692, 11.849], [-2.132, 0.738, 11.849], [-7.816, 5.169, 11.849], [-6.395, 2.215, 11.849], [-4.974, 6.646, 11.849], [-10.658, 3.692, 11.849], [-9.237, 0.738, 11.849], [-14.922, 5.169, 11.849], [-13.5, 2.215, 11.849], [-12.079, 6.646, 11.849], [-17.764, 3.692, 11.849], [-16.343, 0.738, 11.849], [-19.896, 4.431, 9.398], [-18.474, 1.477, 9.398], [-17.053, 5.907, 9.398], [-1.421, 2.954, 9.398], [0.0, 0.0, 9.398], [-5.684, 4.431, 9.398], [-4.263, 1.477, 9.398], [-2.842, 5.907, 9.398], [-8.527, 2.954, 9.398], [-7.106, 0.0, 9.398], [-12.79, 4.431, 9.398], [-11.369, 1.477, 9.398], [-9.948, 5.907, 9.398], [-15.632, 2.954, 9.398], [-14.211, 0.0, 9.398], [-17.764, 3.692, 6.967], [-16.343, 0.738, 6.967], [-14.922, 5.169, 6.967], [-20.606, 2.215, 6.967], [-19.185, 6.646, 6.967], [-3.553, 3.692, 6.967], [-2.132, 0.738, 6.967], [-0.711, 5.169, 6.967], [-6.395, 2.215, 6.967], [-4.974, 6.646, 6.967], [-10.658, 3.692, 6.967], [-9.237, 0.738, 6.967], [-7.816, 5.169, 6.967], [-13.5, 2.215, 6.967], [-12.079, 6.646, 6.967]]}}, {"contact_thickness": "5 planes", "contact_strains": [0.0287, -0.0101], "area_A2": 157.41, "weight": 0.5, "values": {"electron_barrier_eV": -0.233, "hole_barrier_eV": 0.967, "work_function_of_slab_underside_eV": 4.071, "vacuum_level_change_on_adding_sheet_eV": 0.181, "rigid_work_of_separation_J_per_m2": 0.443, "spacing_between_outer_planes_A": 3.046}, "largest_force_eV_per_A": 0.024, "structure_from_learned_potential": {"cell_A": [[0.0, 7.384, 0.0], [-21.317, 0.0, 0.0], [0.0, 0.0, 34.251]], "symbols": ["Sb", "Sb", "Te", "Te", "Te", "Sb", "Sb", "Te", "Te", "Te", "Sb", "Sb", "Te", "Te", "Te", "Sb", "Sb", "Te", "Te", "Te", "Sb", "Sb", "Te", "Te", "Te", "Sb", "Sb", "Te", "Te", "Te", "Sb", "Sb", "Te", "Te", "Te", "Sb", "Sb", "Te", "Te", "Te", "Sb", "Sb", "Te", "Te", "Te", "Sb", "Sb", "Te", "Te", "Te", "In", "In", "In", "In", "In", "In", "In", "In", "In", "In", "In", "In", "In", "In", "In", "In", "In", "In", "In", "In", "In", "In", "In", "In", "In", "In", "In", "In", "In", "In", "In", "In", "In", "In", "In", "In", "In", "In", "In", "In", "In", "In", "In", "In", "In", "In", "In", "In", "In", "In", "In", "In", "In", "In", "In", "In", "In", "In", "In", "In", "In", "In", "In", "In", "In", "In", "In", "In", "In", "In", "In", "In", "In", "In", "In"], "positions_A": [[-28.571, 6.377, 21.574], [-28.583, 8.834, 25.54], [-26.446, 7.613, 23.513], [-28.584, 6.37, 27.238], [-28.588, 8.837, 19.801], [-30.697, 10.043, 21.602], [-30.722, 12.512, 25.542], [-28.568, 11.3, 23.527], [-30.719, 10.053, 27.24], [-30.709, 12.498, 19.831], [-24.283, 6.394, 21.583], [-24.321, 8.841, 25.55], [-22.18, 7.621, 23.524], [-24.318, 6.388, 27.245], [-24.289, 8.85, 19.811], [-26.429, 10.075, 21.56], [-26.455, 12.532, 25.548], [-24.313, 11.307, 23.505], [-26.456, 10.072, 27.244], [-26.425, 12.555, 19.825], [-20.067, 6.386, 21.539], [-20.058, 8.849, 25.55], [-17.934, 7.609, 23.517], [-20.065, 6.385, 27.251], [-20.056, 8.848, 19.793], [-22.173, 10.1, 21.577], [-22.185, 12.542, 25.55], [-20.053, 11.309, 23.521], [-22.191, 10.079, 27.245], [-22.182, 12.536, 19.781], [-15.81, 6.374, 21.576], [-15.802, 8.836, 25.54], [-13.671, 7.6, 23.522], [-15.798, 6.379, 27.245], [-15.804, 8.823, 19.791], [-17.934, 10.054, 21.571], [-17.931, 12.533, 25.555], [-15.809, 11.301, 23.526], [-17.927, 10.075, 27.249], [-17.934, 12.521, 19.812], [-11.539, 6.335, 21.584], [-11.54, 8.819, 25.547], [-9.399, 7.59, 23.522], [-11.535, 6.359, 27.246], [-11.53, 8.824, 19.883], [-13.696, 10.056, 21.57], [-13.669, 12.519, 25.543], [-11.541, 11.278, 23.529], [-13.668, 10.06, 27.242], [-13.681, 12.53, 19.809], [-2.867, 5.89, 16.865], [-1.428, 2.924, 16.844], [-0.024, -0.01, 16.864], [-5.722, 4.339, 16.794], [-4.336, 1.446, 16.837], [-9.992, 6.012, 16.816], [-8.554, 2.98, 16.936], [-7.087, -0.107, 16.838], [-12.713, 4.376, 16.816], [-11.345, 1.502, 16.762], [-17.006, 6.008, 16.804], [-15.644, 3.096, 16.852], [-14.168, 0.028, 16.959], [-19.901, 4.412, 16.913], [-18.416, 1.487, 16.857], [-0.711, 5.169, 14.355], [-20.606, 2.215, 14.355], [-19.185, 6.646, 14.355], [-3.553, 3.692, 14.355], [-2.132, 0.738, 14.355], [-7.816, 5.169, 14.355], [-6.395, 2.215, 14.355], [-4.974, 6.646, 14.355], [-10.658, 3.692, 14.355], [-9.237, 0.738, 14.355], [-14.922, 5.169, 14.355], [-13.5, 2.215, 14.355], [-12.079, 6.646, 14.355], [-17.764, 3.692, 14.355], [-16.343, 0.738, 14.355], [-19.896, 4.431, 11.896], [-18.474, 1.477, 11.896], [-17.053, 5.907, 11.896], [-1.421, 2.954, 11.896], [0.0, 0.0, 11.896], [-5.684, 4.431, 11.896], [-4.263, 1.477, 11.896], [-2.842, 5.907, 11.896], [-8.527, 2.954, 11.896], [-7.106, 0.0, 11.896], [-12.79, 4.431, 11.896], [-11.369, 1.477, 11.896], [-9.948, 5.907, 11.896], [-15.632, 2.954, 11.896], [-14.211, 0.0, 11.896], [-17.764, 3.692, 9.454], [-16.343, 0.738, 9.454], [-14.922, 5.169, 9.454], [-20.606, 2.215, 9.454], [-19.185, 6.646, 9.454], [-3.553, 3.692, 9.454], [-2.132, 0.738, 9.454], [-0.711, 5.169, 9.454], [-6.395, 2.215, 9.454], [-4.974, 6.646, 9.454], [-10.658, 3.692, 9.454], [-9.237, 0.738, 9.454], [-7.816, 5.169, 9.454], [-13.5, 2.215, 9.454], [-12.079, 6.646, 9.454], [-15.632, 2.954, 7.0], [-14.211, 0.0, 7.0], [-12.79, 4.431, 7.0], [-18.474, 1.477, 7.0], [-17.053, 5.907, 7.0], [-1.421, 2.954, 7.0], [0.0, 0.0, 7.0], [-19.896, 4.431, 7.0], [-4.263, 1.477, 7.0], [-2.842, 5.907, 7.0], [-8.527, 2.954, 7.0], [-7.106, 0.0, 7.0], [-5.684, 4.431, 7.0], [-11.369, 1.477, 7.0], [-9.948, 5.907, 7.0]]}, "structure_after_dft": {"cell_A": [[0.0, 7.384, 0.0], [-21.317, 0.0, 0.0], [0.0, 0.0, 34.251]], "symbols": ["Sb", "Sb", "Te", "Te", "Te", "Sb", "Sb", "Te", "Te", "Te", "Sb", "Sb", "Te", "Te", "Te", "Sb", "Sb", "Te", "Te", "Te", "Sb", "Sb", "Te", "Te", "Te", "Sb", "Sb", "Te", "Te", "Te", "Sb", "Sb", "Te", "Te", "Te", "Sb", "Sb", "Te", "Te", "Te", "Sb", "Sb", "Te", "Te", "Te", "Sb", "Sb", "Te", "Te", "Te", "In", "In", "In", "In", "In", "In", "In", "In", "In", "In", "In", "In", "In", "In", "In", "In", "In", "In", "In", "In", "In", "In", "In", "In", "In", "In", "In", "In", "In", "In", "In", "In", "In", "In", "In", "In", "In", "In", "In", "In", "In", "In", "In", "In", "In", "In", "In", "In", "In", "In", "In", "In", "In", "In", "In", "In", "In", "In", "In", "In", "In", "In", "In", "In", "In", "In", "In", "In", "In", "In", "In", "In", "In", "In", "In"], "positions_A": [[-28.576, 6.387, 21.596], [-28.578, 8.834, 25.57], [-26.445, 7.612, 23.569], [-28.584, 6.365, 27.271], [-28.593, 8.838, 19.827], [-30.699, 10.051, 21.634], [-30.715, 12.514, 25.58], [-28.569, 11.295, 23.581], [-30.716, 10.05, 27.275], [-30.712, 12.503, 19.868], [-24.287, 6.39, 21.602], [-24.309, 8.843, 25.575], [-22.177, 7.618, 23.578], [-24.319, 6.387, 27.271], [-24.3, 8.841, 19.841], [-26.435, 10.072, 21.571], [-26.443, 12.535, 25.578], [-24.314, 11.305, 23.567], [-26.448, 10.072, 27.267], [-26.437, 12.549, 19.861], [-20.069, 6.384, 21.552], [-20.055, 8.849, 25.573], [-17.938, 7.612, 23.578], [-20.058, 6.388, 27.274], [-20.065, 8.848, 19.813], [-22.177, 10.098, 21.587], [-22.18, 12.539, 25.561], [-20.057, 11.312, 23.573], [-22.192, 10.078, 27.273], [-22.19, 12.534, 19.809], [-15.821, 6.374, 21.602], [-15.804, 8.832, 25.568], [-13.677, 7.594, 23.584], [-15.799, 6.367, 27.281], [-15.804, 8.819, 19.82], [-17.938, 10.051, 21.576], [-17.93, 12.534, 25.586], [-15.809, 11.291, 23.588], [-17.928, 10.076, 27.279], [-17.936, 12.519, 19.835], [-11.539, 6.34, 21.608], [-11.539, 8.818, 25.59], [-9.399, 7.587, 23.584], [-11.531, 6.36, 27.274], [-11.535, 8.828, 19.916], [-13.7, 10.062, 21.594], [-13.676, 12.515, 25.571], [-11.543, 11.279, 23.583], [-13.666, 10.051, 27.275], [-13.684, 12.532, 19.848], [-2.855, 5.884, 16.803], [-1.421, 2.936, 16.787], [-0.015, -0.007, 16.809], [-5.705, 4.349, 16.764], [-4.307, 1.441, 16.795], [-9.989, 5.97, 16.779], [-8.547, 2.961, 16.832], [-7.095, -0.087, 16.787], [-12.74, 4.393, 16.784], [-11.359, 1.488, 16.746], [-17.024, 5.989, 16.77], [-15.644, 3.057, 16.811], [-14.187, 0.022, 16.859], [-19.897, 4.43, 16.84], [-18.437, 1.497, 16.805], [-0.711, 5.169, 14.332], [-20.606, 2.215, 14.332], [-19.185, 6.646, 14.332], [-3.553, 3.692, 14.332], [-2.132, 0.738, 14.332], [-7.816, 5.169, 14.332], [-6.395, 2.215, 14.332], [-4.974, 6.646, 14.332], [-10.658, 3.692, 14.332], [-9.237, 0.738, 14.332], [-14.922, 5.169, 14.332], [-13.5, 2.215, 14.332], [-12.079, 6.646, 14.332], [-17.764, 3.692, 14.332], [-16.343, 0.738, 14.332], [-19.896, 4.431, 11.868], [-18.474, 1.477, 11.868], [-17.053, 5.907, 11.868], [-1.421, 2.954, 11.868], [0.0, 0.0, 11.868], [-5.684, 4.431, 11.868], [-4.263, 1.477, 11.868], [-2.842, 5.907, 11.868], [-8.527, 2.954, 11.868], [-7.106, 0.0, 11.868], [-12.79, 4.431, 11.868], [-11.369, 1.477, 11.868], [-9.948, 5.907, 11.868], [-15.632, 2.954, 11.868], [-14.211, 0.0, 11.868], [-17.764, 3.692, 9.436], [-16.343, 0.738, 9.436], [-14.922, 5.169, 9.436], [-20.606, 2.215, 9.436], [-19.185, 6.646, 9.436], [-3.553, 3.692, 9.436], [-2.132, 0.738, 9.436], [-0.711, 5.169, 9.436], [-6.395, 2.215, 9.436], [-4.974, 6.646, 9.436], [-10.658, 3.692, 9.436], [-9.237, 0.738, 9.436], [-7.816, 5.169, 9.436], [-13.5, 2.215, 9.436], [-12.079, 6.646, 9.436], [-15.632, 2.954, 7.009], [-14.211, 0.0, 7.009], [-12.79, 4.431, 7.009], [-18.474, 1.477, 7.009], [-17.053, 5.907, 7.009], [-1.421, 2.954, 7.009], [0.0, 0.0, 7.009], [-19.896, 4.431, 7.009], [-4.263, 1.477, 7.009], [-2.842, 5.907, 7.009], [-8.527, 2.954, 7.009], [-7.106, 0.0, 7.009], [-5.684, 4.431, 7.009], [-11.369, 1.477, 7.009], [-9.948, 5.907, 7.009]]}}], "notes_on_the_results": {"notes": ["in the slab's own method the sheet's conduction edge lies at +0.00 eV from the Fermi level, so with 0.1 eV of smearing electrons enter that band and hold the Fermi level there; the electron barrier uses HSE06's edge with its spin–orbit shift, which lies at −0.23 eV from that one", "a negative electron barrier means that there is none, and its size is overstated, by up to 0.23 eV, since in the slab's own method, which has no spin–orbit coupling, that band begins to fill so much later"]}, "run_times": ["starting structure from the learned potential PET-MAD, 2 runs (110 to 125 atoms): 33 to 39 s each on 16 vCPUs (AMD EPYC).", "r²SCAN+rVV10 relaxation in our DFT code, 2 runs (110 to 125 atoms): 997 to 1,234 s each on 60 vCPUs (Intel Xeon).", "r²SCAN+rVV10 single point in our DFT code, 2 runs (110 to 125 atoms): 217 to 396 s each on 60 vCPUs (AMD EPYC).", "r²SCAN+rVV10 single points on the whole and its two parts in our DFT code, 2 runs (110 to 125 atoms): 520 to 553 s each on 60 vCPUs (AMD EPYC)."]}